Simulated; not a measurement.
{"formula": "La3AlSi2", "space_group": "Pnma", "property": "altermagnetism and spin splitting", "method": {"name": "r²SCAN", "program": "The DFT code and BoltzTraP2 26.3.1", "known_error": "Its classing of a given order agreed with a second analysis for all 137 antiferromagnets in our tests, and r²SCAN overstated the largest splitting by 40% in the one metal that we set against photoemission (Yang et al., arXiv:2405.12575)."}, "notes": ["In the calculated order, spins are parallel out to 4.29 Å, and opposed in all of the La1–La2 pairs at 4.34 Å and in none at 6.03 Å. An element's sites are numbered as they come in the structure. The real crystal's pattern can be another.", "The remaining notes are on the crystal's structure and ground state.", "r²SCAN can give a metal moments that are too large, or that the real one lacks, and can choose the wrong order."], "caution": "The crystal's structure or ground state is in some doubt; see the notes after the results.", "structure": {"cell": {"a": 12.278, "b": 4.293, "c": 12.354}, "sites": [["La", "4c", 0.0629, 0.25, 0.1145], ["La", "4c", 0.1899, 0.25, 0.7962], ["La", "4c", 0.3803, 0.25, 0.0622], ["Al", "4c", 0.1374, 0.25, 0.3653], ["Si", "4c", 0.3035, 0.25, 0.4846], ["Si", "4c", 0.4613, 0.25, 0.8179]], "relaxed_in": "r²SCAN", "starting_structure": "a calculated one from the Alexandria database"}, "values": {"is_altermagnet": true, "largest_spin_moment_within_a_sphere_μB": 0.18, "wave_type": "d", "mean_splitting_in_the_top_1_eV_of_filled_states_eV": 0.016, "mean_splitting_in_the_bottom_1_eV_of_empty_states_eV": 0.023, "largest_splitting_in_those_filled_states_eV": 0.12, "largest_spin_polarisation_of_a_current_percent": 9, "is_clearly_below_other_sorts_of_order": false, "best_other_order_less_best_altermagnet_meV_per_magnetic_atom": 1.0}, "ground_state": {"method": "r²SCAN", "program": "dft", "energy_above_hull_meV_per_atom": 32, "magnetic_order": "antiferromagnetic", "kind_of_order_is_decided_in_this_method": false}, "notes_on_the_results": {"notes": ["It is an altermagnet, of d-wave type. No translation or inversion takes one spin's atoms to the other's, but a twofold screw rotation does. So the two spins' bands are split, with a sign that changes across two surfaces through Γ. Of the orders that were searched, the best that isn't an altermagnet lies within 4 meV per magnetic atom of it, which is too close to rank. That compares the best order of each sort on the structure and k-points of the search's rougher runs, and so leaves out what each gains by relaxing. An order that alternates from cell to cell is no altermagnet. For each of the 7 distinct ways to double the cell, the one that is most like this order was also run, with no atom moved from this order's own relaxed structure. The lowest of those, which alternates across the (100) planes, lies within 4 meV per magnetic atom of it, which is too close to rank. The energy that is given for the best other order counts the lowest of the doubled cells too.", "The splittings leave out spin–orbit coupling, and are between each band and the same band of the other spin at its k-point. A mean splitting is over a mesh of 251 k-points that is skewed to keep off the planes where symmetry allows no splitting. The largest splitting found in the top 1 eV of the filled states is 0.12 eV, between −0.38 and −0.26 eV from the Fermi level, at a point near k = (0.2, 0.15, 0.22). Bands are paired in order of energy, which understates a splitting where they cross. By BoltzTraP2, at 300 K and with one relaxation time for both spins, a current is polarised by up to 9%, one way roughly along [1 0 1] and the other way roughly along [1 0 −1]. Here k is in the reciprocal axes of the conventional cell.", "The remaining notes are on the crystal's structure and ground state.", "The magnetic order is undecided, since the lowest states are too close to rank with confidence."]}, "run_times": {"this_property": ["r²SCAN single point with band energies (24 atoms, 144 k-points, bands at 125 k-points, spin-polarised): 2.2 min on 16 vCPUs (AMD EPYC).", "BoltzTraP2, band interpolation and Boltzmann transport for one spin (24 atoms, 12 bands, 100 irreducible k-points): 3 s on 16 vCPUs (AMD EPYC).", "r²SCAN single point, 12 runs (spin-polarised): from 67 s (24 atoms, 96 k-points) to 2.8 min (48 atoms, 48 k-points) on 16 vCPUs (AMD EPYC), summing to 24 min.", "Together these used 6.9 vCPU-hours."]}}